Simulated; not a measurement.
{"molecule": "NbF2", "what": "How niobium difluoride ionises, takes up an electron and breaks into ions, in the gas", "formula": "F2Nb", "about": "Each species is calculated as one molecule in vacuum, in its lowest form found. Molecules are chosen to fill series, and some have never been made.", "series": ["The ions of MF2, in the gas", "The ions of NbX2, in the gas", "The ions of NbFₙ, in the gas", "The ions of NbF2Clₙ, in the gas", "The ions of NbF₂₋ₙClₙ, in the gas", "Ions by the loss of F from MF2, in the gas", "Ions by the loss of X from NbX2, in the gas", "Ions by the loss of F from NbFₙ, in the gas", "Ions by the loss of F from NbF2Clₙ, in the gas"], "method": {"program": "PySCF 2.15.1, with density fitting. Our own code converges most of its orbitals, by direct minimisation, moves the atoms, and does some of its sums in a faster order.", "structures": "Relaxed in ωB97X-D3(BJ) and def2-TZVP (def2-SVP on C and H past 12 atoms), with core potentials beyond Kr, and with diffuse s and p functions for an anion. Differences of its forces gave the harmonic vibrations. Hirshfeld's charges and spins rest on spherical, spin-restricted Hartree–Fock atoms in their ground configurations, with fractional fillings.", "search": "A neutral's shapes, conformers and spins were searched with the learned potential OrbMol-v2, and then with DFT. Each ion was relaxed in its likely spins, first in def2-SVP, from the neutral's structure, from forms that the potential proposed and, with up to 8 atoms, from stretched and bent ones. It's the lowest form that any start reached, even if its bonds changed. Other isomers weren't searched for, and may lie lower.", "energies": "Differences of single points on those structures, with all electrons and scalar relativity (X2C), in x2c-TZVPPall with diffuse s, p and d functions (on H, x2c-TZVPall with a diffuse s). Each electronic state is the lowest found in ωB97X-D3(BJ), and the other methods start from it. Open shells are unrestricted, and so is a singlet where that was found to lower it. The main method is ωB97M-V, whose VV10 term is added after convergence, and B2GP-PLYP is a double hybrid. Each species has the spin that is lowest in ωB97M-V, unless all three other functionals put another lower. PBE0, and r²SCAN more so, tend to spread a hole or an extra electron too widely, which makes such ions too stable. An anion counts only if it holds its electron, in ωB97M-V and at its own structure, since the energy of one that doesn't depends on the basis.", "CCSD(T)": "On BHandHLYP's determinant of the same state, in x2c-QZVPPall with diffuse s to f functions (on H, x2c-TZVPPall with diffuse s and p). The empty orbitals are cut to the natural ones with fillings over about 10⁻⁴, and MP2 adds the rest. The valence is correlated, with the outer core of groups 1 to 12 and the filled d shell of groups 13 and 14. It isn't extrapolated to a complete basis.", "shared_terms": "Every method's value includes the same spin–orbit shift, from two-component X2C with Boettger's screening, in a split-valence basis, with 30% exact and 70% non-collinear Slater exchange, whose spin part is scaled where a transition metal's spin would otherwise change. In tests that scaling itself lowered a state by up to 0.14 eV (2% of an ionisation energy), and which states had it isn't recorded. The shift can also miss much of a degenerate level's lowering, which matters most in small radicals of heavy metals. Adiabatic values and thresholds are for 0 K, with the same unscaled zero-point energies. Vertical ones have none. An affinity is positive where the anion lies below the neutral.", "neutrals_whose_search_was_refined_in_PBE0-D3(BJ)_in_dft": ["NbF2", "NbF"]}, "checks_against_measurements": ["On 24 measured vertical ionisation energies of transition metals' compounds (d⁰ and d¹⁰ halides and oxides, metallocenes and two carbonyls), ωB97M-V is off by a mean of 0.22 eV (2.3%), which passes the limit of 5% that was set beforehand, as do its trends. It had no case like this one, so this counts as unchecked.", "On 23 measured adiabatic ionisation energies of transition metals' compounds (small oxides, carbonyls, Cp compounds and three monofluorides), ωB97M-V is off by a mean of 0.22 eV (2.9%), which passes the limit of 5% that was set beforehand, as do its trends. It had no case like this one, so this counts as unchecked.", "On 36 measured adiabatic electron affinities of transition metals' compounds (mostly oxides and carbonyls, with only two halides), ωB97M-V is off by a mean of 0.20 eV (9.8%), which passes the limit of 12% that was set beforehand, as do its trends. It had no case like this one, so this counts as unchecked.", "On 14 measured vertical detachment energies (two thirds of them of metal halides' closed-shell anions), ωB97M-V is off by a mean of 0.13 eV (2.7%), but that is too few to judge. It gave no value for 1 more. Its mean signed error is -2.0%, and its largest is 0.22 eV. Its differences between related molecules are 17% off, and 5 of the 5 that are clearly not zero have the right sign. The other methods' mean errors are PBE0-D3(BJ) 11.1% on 14, r²SCAN-D4 15.0% on 14, B2GP-PLYP-D3(BJ) 5.4% on 14, CCSD(T) 1.2% on 14.", "On 16 measured thresholds of dissociative ionisation (of halomethanes, three hydrides and three carbonyls), ωB97M-V is off by a mean of 0.25 eV (2.1%), which passes the limit of 3% that was set beforehand, as do its trends. It had no case like this one, so this counts as unchecked.", "Vertical affinities and the other thresholds have no check of their own."], "check_of_the_search": "120 of these molecules, of up to 25 atoms, were drawn at random and calculated again from other starts, with twice the search. Of 63 main-group ones, 59 kept their ionisation energies and adiabatic affinity within 0.05 eV (about 0.5% of an ionisation energy), and in 1 a value changed by over 0.2 eV or only one search found the ion. Of 57 with a transition metal, 54 kept their ionisation energies and adiabatic affinity within 0.05 eV (about 0.5% of an ionisation energy), and in none a value changed by over 0.2 eV or only one search found the ion.", "check_in_a_second_code": "Psi4 1.11 repeated ωB97M-V's single points for 56 small molecules drawn at random, from its own first guess and with no search for the electronic state. Of 99 adiabatic ionisation energies and affinities, 88 agree within 0.02 eV (about 0.2% of an ionisation energy, or 1% of an affinity), and 9 differ by over 0.1 eV. In 8 of those Psi4's total energies are the higher, as they would be if it stopped in a higher state. The median difference is 0.3 meV. ", "doubts": ["Some of these results are doubtful; see the notes after them."], "ionisation": {"vertical_ionisation_energy": {"eV": {"ωB97M-V": 8.06, "PBE0-D3(BJ)": 8.29, "r²SCAN-D4": 8.46, "B2GP-PLYP-D3(BJ)": 8.2, "CCSD(T)": 8.28}, "agreement": "They agree on its sign, and span 0.40 eV (5% of ωB97M-V's).", "of_which_eV": {"spin–orbit": 0.0}}, "adiabatic_ionisation_energy": {"eV": {"ωB97M-V": 7.93, "PBE0-D3(BJ)": 8.12, "r²SCAN-D4": 8.28, "B2GP-PLYP-D3(BJ)": 8.08, "CCSD(T)": 8.16}, "agreement": "They agree on its sign, and span 0.35 eV (4% of ωB97M-V's).", "of_which_eV": {"zero-point": 0.02, "spin–orbit": 0.0}}, "the_ion's_relaxation_from_the_neutral's_structure_in_ωB97M-V_eV": -0.15, "the_orbital_that_is_emptied_in_ωB97M-V": {"percent_on": {"Nb 5s": 56, "Nb 4d": 35, "beyond the free atoms' filled and partly filled shells": 5}, "rms_radius_Å": 1.7, "without_that_electron_it_is_a": "triplet"}}, "attachment": {"vertical_electron_affinity": {"eV": {"ωB97M-V": 1.05, "PBE0-D3(BJ)": 0.8, "r²SCAN-D4": 0.69, "B2GP-PLYP-D3(BJ)": 0.95, "CCSD(T)": 1.06}, "agreement": "They agree on its sign, and span 0.37 eV (35% of ωB97M-V's).", "of_which_eV": {"spin–orbit": 0.0}}, "adiabatic_electron_affinity": {"eV": {"ωB97M-V": 1.11, "PBE0-D3(BJ)": 0.82, "r²SCAN-D4": 0.71, "B2GP-PLYP-D3(BJ)": 1.0, "CCSD(T)": 1.11}, "agreement": "They agree on its sign, and span 0.40 eV (36% of ωB97M-V's).", "of_which_eV": {"zero-point": 0.01, "spin–orbit": 0.0}}, "anion's_vertical_detachment_energy": {"eV": {"ωB97M-V": 1.15, "PBE0-D3(BJ)": 0.88, "r²SCAN-D4": 0.75, "B2GP-PLYP-D3(BJ)": 1.04, "CCSD(T)": 1.14}, "agreement": "They agree on its sign, and span 0.40 eV (35% of ωB97M-V's).", "of_which_eV": {"spin–orbit": 0.0}}, "the_ion's_relaxation_from_the_neutral's_structure_in_ωB97M-V_eV": -0.05, "the_extra_electron's_orbital_in_the_relaxed_anion_in_ωB97M-V": {"percent_on": {"Nb 5s": 76, "Nb 4d": 23}, "rms_radius_Å": 2.4, "without_that_electron_it_is_a": "quartet"}}, "breaking": {"a_threshold_is": "The least energy that an electron has to bring, for two parts at rest in their lowest forms. An ion can appear later than that, since no barrier or rate of breaking is calculated, and attachment happens only at the molecule's resonances, which aren't calculated either. A negative threshold means that the step gives out energy. To break a bond into neutrals or an ion pair, an electron usually has to excite the molecule first, which can take several eV more than the energy given. Only the breaks that are listed were calculated, and another, such as one within a ligand or the loss of H2 or HX, may need less.", "breaks": [{"parts": [{"species": "NbF", "name": "niobium monofluoride", "spins": {"NbF": "quintet", "NbF⁺": "quartet", "NbF⁻": "quartet"}, "in_ωB97M-V_eV": {"adiabatic ionisation energy": 7.2, "adiabatic electron affinity": 0.92}}, {"species": "F", "name": "fluorine atom", "spins": {"F": "doublet", "F⁺": "triplet", "F⁻": "singlet"}, "in_ωB97M-V_eV": {"adiabatic ionisation energy": 17.43, "adiabatic electron affinity": 3.34}}], "thresholds": [{"bond dissociation energy at 0 K": "NbF2 → NbF + F", "eV": {"ωB97M-V": 6.58, "PBE0-D3(BJ)": 6.45, "r²SCAN-D4": 6.57, "B2GP-PLYP-D3(BJ)": 6.7, "CCSD(T)": 6.72}, "agreement": "They agree on its sign, and span 0.27 eV (4% of ωB97M-V's).", "of_which_eV": {"zero-point": -0.05, "spin–orbit": -0.02}}, {"dissociative ionisation": "e⁻ + NbF2 → NbF⁺ + F + 2 e⁻", "eV": {"ωB97M-V": 13.79, "PBE0-D3(BJ)": 13.83, "r²SCAN-D4": 13.98, "B2GP-PLYP-D3(BJ)": 13.98, "CCSD(T)": 14.11}, "agreement": "They agree on its sign, and span 0.32 eV (2% of ωB97M-V's).", "of_which_eV": {"zero-point": -0.05, "spin–orbit": -0.01}, "dissociation_energy_of_NbF2⁺_into_these_in_ωB97M-V_eV": 5.86}, {"dissociative ionisation": "e⁻ + NbF2 → NbF + F⁺ + 2 e⁻", "eV": {"ωB97M-V": 24.01, "PBE0-D3(BJ)": 23.88, "r²SCAN-D4": 24.1, "B2GP-PLYP-D3(BJ)": 24.07, "CCSD(T)": 24.04}, "agreement": "They agree on its sign, and span 0.22 eV (1% of ωB97M-V's).", "of_which_eV": {"zero-point": -0.05, "spin–orbit": -0.02}, "dissociation_energy_of_NbF2⁺_into_these_in_ωB97M-V_eV": 16.09}, {"dissociative attachment": "e⁻ + NbF2 → NbF⁻ + F", "eV": {"ωB97M-V": 5.66, "PBE0-D3(BJ)": 5.72, "r²SCAN-D4": 5.88, "B2GP-PLYP-D3(BJ)": 5.83, "CCSD(T)": 5.67}, "agreement": "They agree on its sign, and span 0.22 eV (4% of ωB97M-V's).", "of_which_eV": {"zero-point": -0.05, "spin–orbit": -0.04}, "dissociation_energy_of_NbF2⁻_into_these_in_ωB97M-V_eV": 6.77}, {"dissociative attachment": "e⁻ + NbF2 → NbF + F⁻", "eV": {"ωB97M-V": 3.25, "PBE0-D3(BJ)": 3.23, "r²SCAN-D4": 3.29, "B2GP-PLYP-D3(BJ)": 3.35, "CCSD(T)": 3.37}, "agreement": "They agree on its sign, and span 0.14 eV (4% of ωB97M-V's).", "of_which_eV": {"zero-point": -0.05, "spin–orbit": -0.02}, "dissociation_energy_of_NbF2⁻_into_these_in_ωB97M-V_eV": 4.36}, {"ion pair": "e⁻ + NbF2 → NbF⁺ + F⁻ + e⁻", "eV": {"ωB97M-V": 10.45, "PBE0-D3(BJ)": 10.61, "r²SCAN-D4": 10.7, "B2GP-PLYP-D3(BJ)": 10.63, "CCSD(T)": 10.76}, "agreement": "They agree on its sign, and span 0.31 eV (3% of ωB97M-V's).", "of_which_eV": {"zero-point": -0.05, "spin–orbit": -0.01}}]}], "notes": ["In ωB97M-V the lowest dissociative ionisation here is e⁻ + NbF2 → NbF⁺ + F + 2 e⁻, at 13.79 eV. It's the lowest in the other methods too.", "In ωB97M-V the lowest dissociative attachment here is e⁻ + NbF2 → NbF + F⁻, at 3.25 eV. It's the lowest in the other methods too."]}, "structures": [{"species": "NbF2", "spin": "quartet", "⟨S²⟩_in_ωB97M-V": 3.75, "spins_relaxed": ["doublet", "quartet"], "in_ωB97X-D3(BJ)": {"parts": [{"part": "Nb", "count": 1, "Hirshfeld_charge_e": 0.59, "Hirshfeld_spin": 2.97}, {"part": "F", "count": 2, "distances_Å": {"Nb–F": 1.884}, "Hirshfeld_charge_e": -0.29, "Hirshfeld_spin": 0.02}], "angles_degrees": {"F–Nb–F": [161]}, "zero_point_energy_eV": 0.087, "harmonic_wavenumbers_cm⁻¹": "78 642 677", "atoms_Å": "Nb 0.000 0.000 0.000; F -1.693 0.124 0.817; F 1.442 -0.635 -1.032"}}, {"species": "NbF2⁺", "spin": "triplet", "⟨S²⟩_in_ωB97M-V": 2.0, "spins_relaxed": ["singlet", "triplet"], "electronic_energies_of_other_low_spins_over_this_one_eV": {"singlet": {"ωB97M-V": 0.35, "PBE0-D3(BJ)": 0.28, "r²SCAN-D4": 0.09, "B2GP-PLYP-D3(BJ)": 0.25, "note": "This is a mixture of spins (⟨S²⟩ is 1.00 in ωB97M-V), so the pure singlet's gap may differ much. It's probably about twice as large."}}, "starts_relaxed": {"by the learned potential": 40, "by DFT": 14}, "in_ωB97X-D3(BJ)": {"parts": [{"part": "Nb", "count": 1, "Hirshfeld_charge_e": 1.36, "Hirshfeld_spin": 1.99}, {"part": "F", "count": 2, "distances_Å": {"Nb–F": 1.818}, "Hirshfeld_charge_e": -0.18, "Hirshfeld_spin": 0.01}], "angles_degrees": {"F–Nb–F": [146]}, "zero_point_energy_eV": 0.103, "harmonic_wavenumbers_cm⁻¹": "126 759 770", "atoms_Å": "Nb 0.000 0.000 0.000; F -1.622 -0.153 0.806; F 1.317 -0.849 -0.921"}}, {"species": "NbF2⁻", "spin": "triplet", "⟨S²⟩_in_ωB97M-V": 2.03, "spins_relaxed": ["singlet", "triplet", "quintet"], "electronic_energies_of_other_low_spins_over_this_one_eV": {"singlet": {"ωB97M-V": 0.38, "PBE0-D3(BJ)": 0.23, "r²SCAN-D4": 0.01, "B2GP-PLYP-D3(BJ)": 0.23, "note": "This is a mixture of spins (⟨S²⟩ is 1.00 in ωB97M-V), so the pure singlet's gap may differ much. It's probably about twice as large."}}, "starts_relaxed": {"by the learned potential": 40, "by DFT": 20}, "in_ωB97X-D3(BJ)": {"parts": [{"part": "Nb", "count": 1, "Hirshfeld_charge_e": -0.26, "Hirshfeld_spin": 2.0}, {"part": "F", "count": 2, "distances_Å": {"Nb–F": 1.923}, "Hirshfeld_charge_e": -0.37, "Hirshfeld_spin": 0.0}], "angles_degrees": {"F–Nb–F": [180]}, "zero_point_energy_eV": 0.081, "harmonic_wavenumbers_cm⁻¹": "60 65 574 602", "atoms_Å": "Nb 0.000 0.000 0.000; F -1.603 0.356 1.000; F 1.604 -0.357 -1.000"}}], "notes_on_the_results": {"doubts": ["In B2GP-PLYP-D3(BJ), NbF⁺ slid away from the electronic state that it started in.", "The methods disagree on the spin of NbF⁻: the sextet is lower in r²SCAN-D4, by up to 0.13 eV. The relaxed NbF⁻ is taken as the quartet in every method."]}, "run_times": ["ωB97X-D3(BJ) relaxations of a neutral species, with its vibrations, and its single points in four functionals and with spin–orbit coupling, and its ions at that structure, its Hartree–Fock orbitals and its dipole in small fields, in PySCF, 3 runs (1 to 3 atoms): 14 to 282 s each on 4 vCPUs (AMD EPYC).", "CCSD(T) in a quadruple-zeta basis, in PySCF, 6 runs (3 atoms): 88 to 296 s each on 8 vCPUs (AMD EPYC).", "search over the ions' shapes, conformers and spins, with the learned potential OrbMol-v2 (3 atoms): 24 s on 4 vCPUs (AMD EPYC).", "ωB97X-D3(BJ) relaxations of a cation, with its vibrations, and its single points in four functionals and with spin–orbit coupling, in PySCF, 3 runs (1 to 3 atoms): 10 to 291 s each on 4 vCPUs (AMD EPYC).", "ωB97X-D3(BJ) relaxations of an anion, with its vibrations, and its single points in four functionals and with spin–orbit coupling, in PySCF, 3 runs (1 to 3 atoms): 13 to 416 s each on 4 vCPUs (AMD EPYC).", "CCSD(T) in a quadruple-zeta basis, in PySCF, 6 runs (1 to 2 atoms): 7 to 245 s each on 4 vCPUs (AMD EPYC, Intel Xeon)."]}